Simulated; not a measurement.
{"formula": "Nb14IrGa", "space_group": "Cmmm", "property": "optical response and colour of a metal", "method": {"name": "r²SCAN", "program": "dft", "known_error": "In our tests on 21 metals, its reflectance near 633 nm missed the measured one by 4 percentage points in the median, but by 19 to 28 in copper, TiN and AuAl₂, and in an earlier test by 38 in VN."}, "notes": ["The spectrum is that of independent particles, without local fields or spin–orbit coupling. The free electrons' damping isn't calculated, but taken as 0.1 eV. The transitions between bands are smeared by 0.1 eV, and their lifetimes, which would smooth peaks and dips, are left out.", "A reflectance is a flat surface's at normal incidence, and the colour is that of its mirror reflection in daylight. They and ε are means over polarisations. The film is free-standing and has that mean ε, and the sunlight is AM1.5G. The sphere is far smaller than the wavelength, and a value for a range is a mean over photon energy.", "The lowest plasmon is taken as the first energy at which ε₁ rises through zero with an ε₂ under 2, or under 5 if that zero is sharp. The strongest peak of energy loss can lie far higher. Over 8 eV ε₁ often grazes zero, so the plasmon can be many eV wide, and another zero could have counted. Its energy hasn't been tested against measurement."], "values": {"unscreened_plasma_energy_of_free_electrons_eV": 4.69, "least_unscreened_plasma_energy_over_polarisations_eV": 3.97, "polarisation_of_plasmon_and_onset": "along a", "lowest_plasmon_eV": 11.83, "interband_onset_eV": null, "reflectance_percent": {"450 nm": 55, "550 nm": 62, "633 nm": 65, "650 nm": 66}, "permittivity_at_633_nm": {"ε1": -9.5, "ε2": 26}, "interband_ε2": {"0.5 eV": 153, "0.75 eV": 81, "1 eV": 55, "1.25 eV": 42, "1.5 eV": 37, "2 eV": 25, "3 eV": 18, "5 eV": 16}, "plasmonic_quality_−ε1/ε2_at_633_nm": 0.36, "colour_CIELAB": {"L*": 83, "a*": 1, "b*": 6, "C*": 6}, "sunlight_absorbed_by_an_opaque_piece_percent": 32, "daylight_through_a_10_nm_film_percent": 18, "width_of_hyperbolic_range_eV": 0.0, "absorption_of_a_small_sphere_in_water_um2_per_um3": {"400 to 700 nm": 12, "700 to 1350 nm": 3.3}, "mean_interband_ε2_from_800_to_2500_nm": 65}, "structure": {"cell": {"a": 6.686, "b": 9.141, "c": 9.18}, "sites": [["Nb", "2a", 0, 0, 0], ["Nb", "2b", 0.5, 0, 0], ["Nb", "4e", 0.25, 0.25, 0], ["Nb", "4f", 0.25, 0.25, 0.5], ["Nb", "8n", 0, 0.2454, 0.2579], ["Nb", "8o", 0.2578, 0, 0.2551], ["Ir", "2c", 0.5, 0, 0.5], ["Ga", "2d", 0, 0, 0.5]], "relaxed_in": "r²SCAN", "starting_structure": "a calculated one from the Alexandria database"}, "ground_state": {"method": "r²SCAN", "program": "dft", "energy_above_hull_meV_per_atom": 45, "magnetic_order": "none"}, "notes_on_the_results": {"notes": ["The free electrons' plasma energy is 4.69 eV (5.7 along a, 4.3 along b and 4.0 along c). The plasmon is given for light polarised along a, where the crystal conducts best. With the transitions between bands, the lowest plasmon lies at 11.83 eV, where that polarisation's ε₁ rises through zero and ε₂, with the free electrons' part, is 1.9.", "For light polarised along a, the ε₂ of the transitions between bands is already over 1 at 0.3 eV, the lowest energy that is looked at, so no onset is given. A clear window, in which it stays under 1 just above the plasmon, is looked for only where the plasmon lies under 5 eV.", "At 633 nm, depending on the polarisation, it reflects 68% along a, 62% along b and 66% along c, a contrast of 6 points.", "The absorption of a small sphere of it in water has no strong, clear peak between 0.5 and 5 eV, but rises to 32 μm² per μm³ by 5 eV. The sphere's plasmon needs ε₁ near −3.5 and a small ε₂.", "From 4.08 eV to 4.29 eV, ε₁ is negative for one polarisation and positive for another. But to count as hyperbolic it has to be larger in size than ε₂ in both, and no such range is 0.05 eV wide. Within that stretch it comes nearest at 4.25 eV, where ε is −0.40 + 18i along a, −0.11 + 18i along b and 0.35 + 18i along c."]}, "run_times": {"this_property": ["r²SCAN single point with independent-particle optics (16 atoms, 240 k-points, 120-point k-mesh for the optics, 267 bands, k·p interpolation between the k-points): 2.1 min on 16 vCPUs (Intel Xeon)."]}}